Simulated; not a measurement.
{"formula": "SrAu2SnS4", "space_group": "I222", "property": "refractive index and optical absorption", "method": {"name": "r²SCAN+rVV10 by independent particles, moved to HSE06's gap, without excitons, local fields, phonons or spin–orbit coupling", "program": "dft", "known_error": "In our tests on 54 crystals with direct gaps over 1.2 eV, it missed the refractive index measured below the gap by 3% on average, while Abbe numbers were about a quarter too high, and absorption near the edge was often only half the measured."}, "notes": ["Local fields would lower the index and the absorption most for light polarised perpendicular to its layers. In our tests on four layered semiconductors, that index less the one within the layers was 0.2 to 0.6 too high, so a large birefringence may be half the real one, and a small one many times too small or of the wrong sign. If p, d or f levels of Au form a band edge, spin–orbit coupling mixes them, which can brighten a weak or forbidden transition, though not one that parity forbids, and can shrink the spread between polarisations.", "The onsets share the error of HSE06's gap. In our tests on 150 semiconductors to which it gave 1 to 4 eV, HSE06 missed the measured gap by 0.3 eV on average, and was up to about 1 eV too narrow in ionic ones.", "Coordinates of k are in the reciprocal axes of the conventional cell."], "caution": "Some of these results are doubtful; see the notes after them.", "values": {"refractive_index_at_long_wavelengths": 2.56, "electronic_permittivity": 6.54, "refractive_index_at_589_nm": 2.78, "refractive_index_at_589_nm_by_polarisation": {"along a": 2.87, "along b": 2.63, "along c": 2.83}, "birefringence_at_long_wavelengths": 0.217, "birefringence_at_589_nm": 0.239, "abbe_number": null, "onset_of_direct_absorption_at_1_per_μm_eV": 2.73, "onset_above_band_gap_eV": 1.18, "onset_of_direct_absorption_at_10_per_μm_eV": 2.96, "direct_absorption_at_589_nm_per_μm": 0.078, "efficiency_of_an_ideal_solar_cell_0.5_μm_thick_by_direct_absorption_percent": 6.1}, "structure": {"cell": {"a": 6.514, "b": 7.61, "c": 8.038}, "sites": [["Sr", "2a", 0, 0, 0], ["Au", "4h", 0.5, 0.3048, 0], ["Sn", "2d", 0, 0.5, 0], ["S", "8k", 0.212, 0.3086, 0.83]], "relaxed_in": "r²SCAN+rVV10", "starting_structure": "a calculated one, made by putting other elements into a structure from the Materials Project or the Crystallography Open Database and relaxing it with the learned potential PET-OMat"}, "ground_state": {"method": "r²SCAN+rVV10", "program": "dft", "energy_above_hull_meV_per_atom": 57, "magnetic_order": "none"}, "notes_on_the_results": {"notes": ["Every transition is moved up by 0.54 eV, which makes the least direct gap 2.04 eV, as in HSE06. The band gap in HSE06 is 1.55 eV, and without phonons nothing is absorbed between the two.", "The transition across r²SCAN+rVV10's least direct gap, at the zone-boundary point k = (0, 0, 1), is weak: its Kane energy 2|p|²/m is 0.08 eV, as a mean over polarisations (0.00 along a, 0.23 along b and 0.00 along c). The first transition at that point whose mean Kane energy is 1 eV or more lies 0.94 eV higher.", "Direct absorption that is under 1 per μm, but can still matter in a thick piece, begins at the least direct gap of 2.04 eV.", "Some polarisation reaches 1 per μm at 2.68 eV, and at 2.77 eV all of them do, a spread of 0.08 eV. By axis, it is first reached at 2.77 eV along a, 2.75 eV along b and 2.68 eV along c.", "Up to 9 eV, the mean ε₂, smoothed, has peaks of 4.2 at 3.1 eV, 7.8 at 4.1 eV and 9.1 at 5.6 eV.", "Light of 589 nm lies above the direct gap, so the index there is the real part of a complex one, which we haven't tested and which can change fast with the wavelength. The mean index rises by 0.2400 from 656 to 486 nm, for an Abbe number of 7.4, which doesn't count, since the crystal absorbs at or near those wavelengths.", "Sunlight (AM1.5G) offers 27.3 mA/cm² above the band gap of 1.55 eV, of which a film 500 nm thick on a mirror, with no reflection at its front, absorbs 5.5 by direct transitions. With only the radiative loss of a perfect absorber with that gap, a film's efficiency would be 6.1%. With so indirect a gap a real film also absorbs with a phonon's help, as silicon does, and could be far more efficient.", "Spin–orbit coupling, which is left out, narrows the least direct gap by 0.05 eV, and may move the onsets by as much.", "The remaining notes are on the crystal's structure and ground state.", "At its size, the gap in r²SCAN+rVV10 is typically 20 to 40% too narrow, by our tests, and can be under half the real one."]}, "run_times": {"this_property": ["HSE06 single point (8 atoms, 96 k-points): 13 s on 16 vCPUs (AMD EPYC).", "r²SCAN+rVV10 single point with independent-particle optics, 2 runs (8 atoms, 96 k-points): 25 s (1 k-point for the optics, 20 empty bands) and 3.5 min (42 empty bands) on 4 vCPUs (AMD EPYC).", "Together these used 19 vCPU-minutes."]}}